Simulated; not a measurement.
{"series": "added HF (3/4 for each (1×1) cell), on H-ended (100) faces of the class: group IV", "what_changes": "the material, and with it the slab's cell and thickness", "about": "These values are gathered from the members' own records, and the series may have further members that aren't given here. A pair of members is compared in the methods that have both. The methods disagree on it if two put it in opposite orders, each by more than any stated margin, and it's otherwise too close to tell if one is within that margin. Signs are counted likewise. A percentage is null where the mean size is within the margin. Agreement between methods doesn't show that they're right.", "quantities": [{"quantity": "the mean energy of HF(g) → HF(surface, split or whole), in eV", "methods_and_checks": ["r²SCAN+rVV10, on the lowest structures that a search on learned potentials and DFT's relaxations found. A mean or a change counts from the starting surface. RPBE, rev-vdW-DF2 and HSE06 are single points on the r²SCAN+rVV10 structures and lattice, and of those only rev-vdW-DF2 has dispersion. The cell keeps the untreated lattice, so a modified layer can be strained. Energies have no zero-point, thermal or spin–orbit terms, and none is a barrier. Against measurements, r²SCAN+rVV10 overbound atoms on metals by a mean 12% of their bonds (28% for halogens), where RPBE erred by 5%, and its shifts of levels were off by 38%. Both missed our marks. No binding energy was checked on a semiconductor."], "members": [{"member": "Ge(100)-(2×1), with one H on each dimer atom, at 4.7 per nm²", "note": "Back bonds broken in the cell: 2. Added atoms that lie beneath a neighbour, other than H on N, O or a halogen: 0. Still whole: 4 of the 6 HF.", "r²SCAN+rVV10": -0.5, "RPBE": -0.19, "rev-vdW-DF2": -0.43, "HSE06": -0.32}, {"member": "Si(100)-(2×1), with one H on each dimer atom, at 5.1 per nm²", "note": "Back bonds broken in the cell: 7. Added atoms that lie beneath a neighbour: 0. Atoms other than H, N, O, S and halogens that lie over 1.2 Å from the starting places that they best match: 3 Si (up to 3.2 Å; 2 lifted by over 1.5 Å, and at most 2.1). Still whole: 0 of the 6 HF. New bonds among the surface's own atoms: 1 Si–Si.", "r²SCAN+rVV10": -1.43, "RPBE": -1.0, "rev-vdW-DF2": -1.3, "HSE06": -1.19}, {"member": "Si₀.₅Ge₀.₅(100)-(2×1), with one H on each dimer atom, at 4.9 per nm²", "note": "Back bonds broken in the cell: 7. Added atoms that lie beneath a neighbour: 0. Atoms other than H, N, O, S and halogens that lie over 1.2 Å from the starting places that they best match: 1 Ge (up to 2.3 Å) and 2 Si (up to 4.6 Å; 2 lifted by over 1.5 Å, and at most 2.2). Still whole: 0 of the 6 HF. New bonds among the surface's own atoms: 1 Ge–Si.", "r²SCAN+rVV10": -1.38, "RPBE": -0.96, "rev-vdW-DF2": -1.24, "HSE06": -1.15}], "agreement": {"margin": 0.03, "all methods": {"on_each_member's_sign": {"agree": 3, "disagree": 0}, "on_each_pair's_order": {"agree": 3, "disagree": 0}}, "RPBE against r²SCAN+rVV10": {"on_each_member's_sign": {"agree": 3, "disagree": 0}, "on_each_pair's_order": {"agree": 3, "disagree": 0}, "mean_difference": 0.387, "mean_absolute_difference_as_percent_of_the_mean_size": 35.0, "mean_absolute_difference_in_changes_between_members_as_percent_of_their_mean_size": 12.9}, "rev-vdW-DF2 against r²SCAN+rVV10": {"on_each_member's_sign": {"agree": 3, "disagree": 0}, "on_each_pair's_order": {"agree": 3, "disagree": 0}, "mean_difference": 0.113, "mean_absolute_difference_as_percent_of_the_mean_size": 10.3, "mean_absolute_difference_in_changes_between_members_as_percent_of_their_mean_size": 7.5}, "HSE06 against r²SCAN+rVV10": {"on_each_member's_sign": {"agree": 3, "disagree": 0}, "on_each_pair's_order": {"agree": 3, "disagree": 0}, "mean_difference": 0.217, "mean_absolute_difference_as_percent_of_the_mean_size": 19.6, "mean_absolute_difference_in_changes_between_members_as_percent_of_their_mean_size": 6.5}}}, {"quantity": "the rise of the vacuum level over the slab's inside, in eV", "methods_and_checks": ["r²SCAN+rVV10, on the lowest structures that a search on learned potentials and DFT's relaxations found. A mean or a change counts from the starting surface. RPBE, rev-vdW-DF2 and HSE06 are single points on the r²SCAN+rVV10 structures and lattice, and of those only rev-vdW-DF2 has dispersion. The cell keeps the untreated lattice, so a modified layer can be strained. Energies have no zero-point, thermal or spin–orbit terms, and none is a barrier. Against measurements, r²SCAN+rVV10 overbound atoms on metals by a mean 12% of their bonds (28% for halogens), where RPBE erred by 5%, and its shifts of levels were off by 38%. Both missed our marks. No binding energy was checked on a semiconductor. A rebuilt layer's shift of levels depends on the structure that its search ended in, which all the methods share. In 76 such layers a second search moved it by a mean 22% (0.24 eV) in r²SCAN+rVV10, and by up to 2 eV, with a change of sign. It moved 78 plain overlayers' shifts by a mean 4%, and seven of those by 0.05 to 0.5 eV."], "members": [{"member": "Ge(100)-(2×1), with one H on each dimer atom, at 4.7 per nm²", "r²SCAN+rVV10": 0.7, "RPBE": 0.65, "rev-vdW-DF2": 0.66, "HSE06": 0.72}, {"member": "Si(100)-(2×1), with one H on each dimer atom, at 5.1 per nm²", "r²SCAN+rVV10": 0.75, "RPBE": 0.71, "rev-vdW-DF2": 0.73, "HSE06": 0.8}, {"member": "Si₀.₅Ge₀.₅(100)-(2×1), with one H on each dimer atom, at 4.9 per nm²", "r²SCAN+rVV10": 0.69, "RPBE": 0.66, "rev-vdW-DF2": 0.68, "HSE06": 0.75}], "agreement": {"margin": 0.03, "all methods": {"on_each_member's_sign": {"agree": 3, "disagree": 0}, "on_each_pair's_order": {"agree": 2, "disagree": 0, "too_close_to_tell": 1}}, "RPBE against r²SCAN+rVV10": {"on_each_member's_sign": {"agree": 3, "disagree": 0}, "on_each_pair's_order": {"agree": 2, "disagree": 0, "too_close_to_tell": 1}, "mean_difference": -0.04, "mean_absolute_difference_as_percent_of_the_mean_size": 5.6, "mean_absolute_difference_in_changes_between_members_as_percent_of_their_mean_size": 33.3}, "rev-vdW-DF2 against r²SCAN+rVV10": {"on_each_member's_sign": {"agree": 3, "disagree": 0}, "on_each_pair's_order": {"agree": 2, "disagree": 0, "too_close_to_tell": 1}, "mean_difference": -0.0233, "mean_absolute_difference_as_percent_of_the_mean_size": 3.3, "mean_absolute_difference_in_changes_between_members_as_percent_of_their_mean_size": 50.0}, "HSE06 against r²SCAN+rVV10": {"on_each_member's_sign": {"agree": 3, "disagree": 0}, "on_each_pair's_order": {"agree": 2, "disagree": 0, "too_close_to_tell": 1}, "mean_difference": 0.0433, "mean_absolute_difference_as_percent_of_the_mean_size": 6.1, "mean_absolute_difference_in_changes_between_members_as_percent_of_their_mean_size": 66.7}}}]}